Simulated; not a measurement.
{"formula": "Na3Sc2InSe6", "space_group": "C2/m", "property": "orbital make-up of the electronic states", "method": {"name": "r²SCAN, with Löwdin's projections of the states", "program": "our DFT code", "known_error": "In our tests on 61 crystals, our DFT code and VASP agreed within 0.05 eV on a centre and 1 point on a share nine times in ten, but another choice of orbitals often changes a share by 10 to 60% of itself, and typically moves a centre by 0.1 eV, or by 0.3 for an early metal's d and 0.7 for a metal's p."}, "notes": ["Our DFT code projects the states on free atoms' orbitals, made orthogonal by Löwdin's method, and our own script averages over energy, so counts and shares are approximate.", "A shell's centre is the mean energy of the middle 80% of its filled states, over all its element's atoms, and its marks are the means around their 10% and 90% points. Its count includes its share of the bonds, so a formally empty shell has one too.", "Energies are from the valence-band top, and states are counted down to −17 eV. A shell may have gaps between its marks, so its centre is a mean and needn't be a level. Weight in a distant band can pull a mark far out, and the centre too.", "The shares of the highest filled and the lowest empty state are means over any states that are degenerate with them. Those within 0.3 eV can differ, since a flatter band nearby can outweigh that state.", "The rest of the states lies in shells that aren't named, such as most elements' outer s, or in no orbital, as between the atoms. Most metals' empty p shells aren't projected on, so their neighbours' counts and shares take in part of that weight.", "The d shell of Sc is wide enough to take in part of the neighbours' states, so its weight in the filled states can be too high.", "These states are calculated without spin–orbit coupling, which would split In 5p and Se 4p.", "The remaining notes are on the crystal's structure and ground state.", "The gap in r²SCAN is typically 20 to 30% too narrow, by our tests."], "values": {"filled_shells": {"Sc 3d": {"electrons_per_atom": 1.6, "centre_eV": null, "lower_mark_eV": null, "upper_mark_eV": -1.0}, "In 5s": {"electrons_per_atom": 1.0, "centre_eV": -5.74, "lower_mark_eV": -12.1, "upper_mark_eV": -4.3}, "In 5p": {"electrons_per_atom": 1.6, "centre_eV": null, "lower_mark_eV": null, "upper_mark_eV": -1.7}, "Se 4p": {"electrons_per_atom": 4.9, "centre_eV": -1.85, "lower_mark_eV": -3.5, "upper_mark_eV": -0.6}}, "shares_within_0.3_eV_of_the_valence_band_top_percent": {"Se 4p": 96, "Sc 3d": 2, "In 5p": 1, "the rest": 2}, "shares_within_0.3_eV_of_the_conduction_band_bottom_percent": {"Sc 3d": 52, "In 5s": 27, "Se 4p": 15, "the rest": 7}, "shares_of_the_highest_filled_state_percent": {"Se 4p": 98, "In 5p": 1, "the rest": 1}, "shares_of_the_lowest_empty_state_percent": {"Sc 3d": 52, "In 5s": 28, "Se 4p": 13, "the rest": 7}}, "structure": {"cell": {"a": 6.85, "b": 11.864, "c": 7.276, "beta": 108.28}, "sites": [["Na", "2a", 0, 0, 0], ["Na", "4g", 0, 0.3354, 0], ["Sc", "4h", 0, 0.167, 0.5], ["In", "2d", 0, 0.5, 0.5], ["Se", "4i", 0.2362, 0, 0.7207], ["Se", "8j", 0.2424, 0.3314, 0.7211]], "relaxed_in": "r²SCAN", "starting_structure": "a calculated one from the Alexandria database"}, "ground_state": {"method": "r²SCAN", "program": "our DFT code", "energy_above_hull_meV_per_atom": 16, "magnetic_order": "none"}, "notes_on_the_results": {"notes": ["Part of Sc 3d lies far down, among the s bands, which pull its lower mark down to −8.0 eV, and can pull its centre too, which comes out at −2.14 eV, so neither is given as a value.", "Part of In 5p lies far down, among the s bands, which pull its lower mark down to −12.1 eV, and can pull its centre too, which comes out at −5.68 eV, so neither is given as a value."]}, "run_times": {"this_property": ["Our DFT code, r²SCAN single point with density of states (12 atoms, 100 k-points, 800-point k-mesh for the density of states): 44 s on 16 vCPUs (Intel Xeon)."]}}